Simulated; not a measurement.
{"formula": "V5Si3B", "space_group": "P6_3/mcm", "property": "electric field gradients and quadrupole couplings", "method": {"name": "r²SCAN", "program": "dft", "known_error": "In our tests on 74 crystals, 83 quadrupole couplings of various elements lay typically 10% from the measured ones, and within 25% four times in five, though small ones can be far off."}, "notes": ["The gradients are for atoms at rest. Vzz is the tensor's principal value of largest size. A coupling is the size of eQVzz/h, for the isotope's tabulated quadrupole moment Q (Stone, IAEA, INDC(NDS)-0833, 2021). A site's number counts its element's sites in the structure's order."], "caution": "Some of these results are doubtful; see the notes after them.", "values": {"sites": {"V1": {"Vzz_1e21_V_per_m2": -3.84, "asymmetry": 0.0, "isotope": "51V", "quadrupole_coupling_size_MHz": 4.82, "highest_NQR_line_MHz": 1.03}, "V2": {"Vzz_1e21_V_per_m2": -2.32, "asymmetry": 0.04, "isotope": "51V", "quadrupole_coupling_size_MHz": 2.92, "highest_NQR_line_MHz": 0.625}, "Si": {"Vzz_1e21_V_per_m2": -3.56, "asymmetry": 0.85}, "B": {"Vzz_1e21_V_per_m2": 0.67, "asymmetry": 0.0, "Vzz_axis": "along c", "isotope": "11B", "quadrupole_coupling_size_MHz": 0.655, "highest_NQR_line_MHz": 0.328}}}, "structure": {"cell": {"a": 7.17, "c": 4.806}, "sites": [["V", "4d", "1/3", "2/3", 0], ["V", "6g", 0.2475, 0, 0.25], ["Si", "6g", 0.5978, 0, 0.25], ["B", "2b", 0, 0, 0]], "relaxed_in": "r²SCAN", "starting_structure": "a calculated one from the Materials Project"}, "ground_state": {"method": "r²SCAN", "program": "dft", "energy_above_hull_meV_per_atom": 1, "magnetic_order": "none"}, "notes_on_the_results": {"notes": ["By Löwdin's projections, B's p orbital along the axis of Vzz holds 0.78 electrons, and the two across it 0.92 each on average. These counts move charge from anions to cations, so they compare only between sites with like neighbours, and to about 0.03 electron. In our tests an imbalance of under 0.2 electron followed the gradient poorly.", "At V1, V2 and Si, a coarser mesh of k-points may change the gradient by up to a quarter, or by 0.04 × 10²¹ V/m² where it is small.", "Where the asymmetry is near 1, Vzz's sign and axis say little."]}, "run_times": {"this_property": ["r²SCAN single point with electric field gradients (18 atoms, 1,053 k-points): 11 s on 16 vCPUs (AMD EPYC).", "r²SCAN single point with electric field gradients (18 atoms, 490 k-points): 37 s on 4 vCPUs (AMD EPYC).", "r²SCAN single point (18 atoms, 490 k-points): 30 s on 4 vCPUs (AMD EPYC).", "Together these used 7.4 vCPU-minutes."]}}